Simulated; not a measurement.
{"reaction": "ZnCl(dmae) → ZnCl + dmae", "what": "Loss of dmae from chloro(2-dimethylaminoethoxo)zinc as a radical, in the gas", "ligands": {"dmae": "2-dimethylaminoethoxo"}, "about": "Each species is calculated as one uncharged molecule in vacuum, in its lowest form found, whatever its form in a real solid, liquid or vapour. Molecules are chosen to fill series, and some have never been made.", "series": ["Loss of X from ZnClX as a radical, in the gas", "Loss of dmae from Zn(dmae)Z as a radical, in the gas"], "method": {"program": "The DFT code, in Gaussian basis sets, with all electrons and scalar relativity (X2C).", "structures": "Shapes, conformers and spins were searched with the learned potential OrbMol-v2. The lowest few of each spin were then relaxed in PBE0-D3(BJ), which also gave the harmonic vibrations. That used x2c-TZVPPall on C and H, and the energies' basis on other atoms.", "energies": "Single points on those structures, each with a search for lower electronic states, in x2c-TZVPPall (quadruple zeta from K on) with added diffuse functions, and with no counterpoise correction. Open shells are unrestricted, and so is a singlet where that lowers it. Each species has the spin that is lowest in ωB97M-V, which is the main method. ωB97M(2) is a double hybrid.", "CCSD(T)": "On restricted Hartree–Fock orbitals, in x2c-TZVPPall, plus MP2's change on going to x2c-QZVPPall with added diffuse functions. Hf to Hg instead have cc-pwCVTZ-PP and cc-pwCVQZ-PP, with core potentials. The valence is correlated, with any shells just under it, and the rest is frozen. It isn't extrapolated to a complete basis.", "thermal_terms": "An ideal gas at 1 bar, of rigid rotors with PBE0-D3(BJ)'s unscaled harmonic vibrations. The entropy of modes under about 100 cm⁻¹ is damped by Grimme's formula. Only one conformer counts, so entropies and free energies of floppy molecules are rough. All the methods share these terms, and the spin–orbit shift.", "charges_and_bond_orders": "Intrinsic charges and spin populations come from the DFT code's own form of intrinsic atomic orbitals, and bond orders are Wiberg–Mayer indices in similar orbitals.", "spin_orbit_coupling": "Only degenerate radicals' first-order lowering is counted, from their PBE0 orbitals, or for a free atom from the DFT code's built-in PBE atom."}, "check_against_measurements": "This reaction counts as unchecked, as the check had too few cases like it. On 36 measured main-group bond enthalpies (nearly all to H, halogens or alkyls, and none of them to Ga or In), ωB97M-V is off by a mean of 10 kJ/mol (3.1%), and passes the marks that were set beforehand.", "check_of_the_search": "Of 139 random reactions that were searched again, with 2.5 times the effort and other random starts, 0 of 263 species and 2 of 32 saddles came out over 4 kJ/mol lower. The largest fall in a barrier was 41 kJ/mol (13%). The reaction enthalpies moved by a mean of 0.1 kJ/mol (0.04%). That leaves out 1 whose repeat hadn't ended.", "doubts": ["Some of these results are doubtful; see the notes after them."], "products_less_reactants": {"enthalpy_at_298_K_kJ_per_mol": {"ωB97M-V": 410.9, "PBE0-D3(BJ)": 382.8, "r²SCAN-D4": 374.0, "ωB97M(2)": 425.0, "CCSD(T)": 452.4}, "agreement": "The 5 values agree on its sign. They span 78 kJ/mol, or 19% of ωB97M-V's.", "its_parts_kJ_per_mol": {"ωB97M-V electronic energy": 422.1, "spin–orbit shift": 0.0, "PBE0-D3(BJ) zero-point energy": -13.3, "heating to 298 K": 2.1}, "PBE0-D3(BJ)_entropy_at_298_K_J_per_mol_K": 181, "ωB97M-V_Gibbs_energy_at_1_bar_kJ_per_mol": {"298 K": 357, "500 K": 319, "700 K": 281}, "D3(BJ)_dispersion's_part_of_PBE0's_value_kJ_per_mol": 13.8}, "the_broken_bond_in_PBE0-D3(BJ)": {"ligand": "dmae", "binds": "by 2 of its 2 possible donor atoms", "distances_Å": {"Zn–O": 1.821, "Zn–N": 2.155}, "sum_of_those_bonds'_orders": 0.53, "ligand's_intrinsic_charge_e": -0.69, "ligand's_Bader_charge_e": -0.55, "electronic_energy_to_part_the_unrelaxed_fragments_kJ_per_mol": 427, "their_relaxation_afterwards_kJ_per_mol": {"the rest": -1, "the ligand": -33}}, "ceilings_on_the_rate": {"method": "A rough ceiling, as no path was searched: the equilibrium constant, times the rate at which the two products would rejoin if every collision of hard spheres 5 Å across did so, and at most kT/h. A barrier to rejoining, a change of spin or the need to line up makes the real rate lower, perhaps by powers of ten. It's the forward rate alone, in the high-pressure limit, so a small molecule at a reactor's pressure can be far slower, and a surface far faster. The rates aren't checked against measurements, and an error of 10 kJ/mol changes one 8-fold at 300 °C. The methods share their entropies, whose error can be tenfold too, and isn't in the spread.", "200 °C": {"log10_of_the_rate_per_s": {"ωB97M-V": -26.0, "PBE0-D3(BJ)": -22.9, "r²SCAN-D4": -21.9, "ωB97M(2)": -27.6, "CCSD(T)": -30.6}, "spread_across_methods_in_powers_of_ten": 8.7, "in_ωB97M-V": {"set_by": "the products' parting", "ΔH_kJ_per_mol": 410, "log10_of_the_prefactor_of_exp(−ΔH/RT)_per_s": 19.3}}, "300 °C": {"log10_of_the_rate_per_s": {"ωB97M-V": -18.1, "PBE0-D3(BJ)": -15.5, "r²SCAN-D4": -14.7, "ωB97M(2)": -19.4, "CCSD(T)": -21.9}, "spread_across_methods_in_powers_of_ten": 7.1, "in_ωB97M-V": {"set_by": "the products' parting", "ΔH_kJ_per_mol": 410, "log10_of_the_prefactor_of_exp(−ΔH/RT)_per_s": 19.2}}, "400 °C": {"log10_of_the_rate_per_s": {"ωB97M-V": -12.5, "PBE0-D3(BJ)": -10.4, "r²SCAN-D4": -9.7, "ωB97M(2)": -13.6, "CCSD(T)": -15.8}, "spread_across_methods_in_powers_of_ten": 6.1, "in_ωB97M-V": {"set_by": "the products' parting", "ΔH_kJ_per_mol": 409, "log10_of_the_prefactor_of_exp(−ΔH/RT)_per_s": 19.2}}}, "species": [{"species": "ZnCl(dmae)", "name": "chloro(2-dimethylaminoethoxo)zinc", "formula": "C4H10ClNOZn", "spin": "singlet", "starts_relaxed": {"by the learned potential": 24, "by DFT, until clearly higher": 1}, "in_PBE0-D3(BJ)": {"bonds_to_the_centre": [{"ligand": "Cl", "count": 1, "distances_Å": {"Zn–Cl": 2.109}, "bond_order": 0.46, "relaxed_force_constant_N_per_m": 225, "ligand's_intrinsic_charge_e": -0.71}, {"ligand": "dmae", "count": 1, "binds": "by 2 of its 2 possible donor atoms", "distances_Å": {"Zn–O": 1.821, "Zn–N": 2.155}, "sum_of_those_bonds'_orders": 0.53, "ligand's_intrinsic_charge_e": -0.69}], "angles_degrees": {"Cl–Zn–N": [115], "Cl–Zn–O": [156], "N–Zn–O": [88]}, "centre's_charge_e": {"intrinsic": 1.4, "Bader": 1.17}, "dipole_moment_D": 5.52, "highest_filled_level_eV": -7.1, "orbital_gap_eV": 6.56, "zero_point_energy_kJ_per_mol": 383.9, "entropy_at_298_K_J_per_mol_K": 418, "strongest_harmonic_infrared_bands_[cm⁻¹,km/mol]": [[628, 55], [1144, 126], [2950, 81], [3014, 91], [3019, 112]], "atoms_Å": "Zn 0.000 0.000 0.000; Cl -1.283 1.645 0.309; O 0.923 -1.502 0.455; C 1.767 -1.937 -0.557; C 1.240 -1.567 -1.942; N 0.843 -0.152 -1.978; C -0.084 0.141 -3.063; C 2.002 0.734 -2.046; H 1.866 -3.031 -0.526; H 2.785 -1.534 -0.430; H 0.341 -2.156 -2.142; H 1.976 -1.786 -2.728; H -0.422 1.174 -2.982; H -0.953 -0.513 -2.992; H 0.388 -0.007 -4.043; H 2.681 0.528 -1.220; H 2.547 0.596 -2.989; H 1.672 1.770 -1.977"}}, {"species": "ZnCl", "name": "zinc monochloride", "formula": "ClZn", "spin": "doublet", "⟨S²⟩_in_ωB97M-V": 0.753, "starts_relaxed": {"by the learned potential": 8, "by DFT, until clearly higher": 1}, "in_PBE0-D3(BJ)": {"bonds_to_the_centre": [{"ligand": "Cl", "count": 1, "distances_Å": {"Zn–Cl": 2.141}, "bond_order": 0.5, "relaxed_force_constant_N_per_m": 191, "ligand's_intrinsic_charge_e": -0.76}], "centre's_charge_e": {"intrinsic": 0.76, "Bader": 0.58}, "centre's_intrinsic_spin_population": 0.76, "dipole_moment_D": 2.68, "highest_filled_level_eV": -6.67, "orbital_gap_eV": 3.07, "zero_point_energy_kJ_per_mol": 2.2, "entropy_at_298_K_J_per_mol_K": 244, "strongest_harmonic_infrared_bands_[cm⁻¹,km/mol]": [[376, 42]], "atoms_Å": "Zn 0.000 0.000 0.000; Cl 0.016 0.738 2.009"}}, {"species": "dmae", "name": "2-dimethylaminoethoxyl radical", "formula": "C4H10NO", "smiles": "CN(C)CC[O]", "spin": "doublet", "⟨S²⟩_in_ωB97M-V": 0.758}], "notes_on_the_results": {"doubts": ["ωB97M-V's reaction energy is 42 kJ/mol below CCSD(T)'s 464 (both electronic), so the main value is unsure."]}, "run_times": ["search over shapes, conformers and spins, with the learned potential OrbMol-v2, 3 runs (2 to 18 atoms): 15 to 62 s each on 4 vCPUs (AMD EPYC).", "PBE0-D3(BJ) relaxations and vibrations, in the DFT code (18 atoms): 182 s on 8 vCPUs (AMD EPYC).", "single points in four functionals, with PBE0's charges and bond orders, in the DFT code (18 atoms): 168 s on 8 vCPUs (AMD EPYC).", "PBE0-D3(BJ) relaxations and vibrations, in the DFT code, 2 runs (2 to 16 atoms): 14 to 90 s each on 4 vCPUs (AMD EPYC).", "single points in four functionals, with PBE0's charges and bond orders, in the DFT code, 2 runs (2 to 16 atoms): 10 to 119 s each on 4 vCPUs (AMD EPYC).", "CCSD(T) in a triple-zeta basis, and MP2 in a quadruple-zeta one, in the DFT code, 2 runs (16 to 18 atoms): 697 to 837 s each on 16 vCPUs (AMD EPYC).", "CCSD(T) in a triple-zeta basis, and MP2 in a quadruple-zeta one, in the DFT code (2 atoms): 9 s on 4 vCPUs (AMD EPYC).", "PBE0-D3(BJ) single points of the two unrelaxed fragments, in the DFT code (16 atoms): 15 s on 4 vCPUs (AMD EPYC)."]}